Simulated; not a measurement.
{"material": "amorphous Zn₅₃Sn₃₄W₁₃ oxide", "family": "amorphous oxide semiconductors", "design": {"base": "Zn", "second": "Sn", "second_percent": 34, "third": "W", "third_percent": 13, "fourth": null, "fourth_percent": 0}, "nominal_atomic_percent": {"O": 61.54, "Sn": 13.08, "W": 5.0, "Zn": 20.38}, "method": "One cell of this glass, which learned potentials quenched from the melt and DFT then relaxed. One cell's values scatter about the glass's. Springs kept the hot anions from pairing. So fast a quench leaves more disorder than a real glass has, and the composition may really crystallise or unmix. VASP then calculated the cells in r²SCAN+rVV10 at one k-point, without spin. A learned potential proposes how the ions follow a strain or a field, and directions in which it slides are pinned. That can leave one cell's modulus a fifth too high. The moduli are Voigt's averages, an upper bound. Neighbours are counted within 1.32 times the cation's usual distance to its three nearest anions, and their means are over the cations. The mean bond length averages each kind of bond's median. The formation energy is from the elements' crystals and molecules, with no correction. The electrons' responses are plain r²SCAN's. The spectrum is of independent electrons on a finer mesh, with the empty bands raised by HSE06's shift. Tauc's line is fitted where α is 30,000 to 200,000 per cm, and no gap is given where it ends well below the cells' lowest transitions. The index is at 633 nm, from ε∞ in a finite field, with that spectrum's dispersion.", "check_against_measurements": {"summary": "Against measurements on dense films and bulk glasses of oxides and oxynitrides, this method's mean error, and its root-mean-square error in a change, were: density 1% low and 5% (45 cases); Young's modulus 18% low and 21% (29 cases); index 1% high and 3% (34 cases); dielectric constant κ 3% low and 37% (76 cases); Tauc gap 13% low and 23% (31 cases, and 1 with no value). Over amorphous materials of all sorts, they were 1% high and 2% for 50 bond lengths, and 1% high and 13% for 53 coordination numbers. No formation energy or thermal conductivity was compared.", "properties": {"density": {"bar": "met", "least_change_taken_as_resolved": "12%"}, "Young's modulus": {"bar": "missed, with an error in a change of 21% (23% among films), against a bar of 11% and 64% for predicting no change", "least_change_taken_as_resolved": "26%"}, "refractive index": {"bar": "missed, with an error in a change of 4.1% among films, against a bar of 3.5% and 19% for predicting no change", "least_change_taken_as_resolved": "7%"}, "dielectric constant κ": {"bar": "missed, with an error in a change of 37% (45% among films), against a bar of 15% and 90% for predicting no change", "least_change_taken_as_resolved": "57%"}, "mean bond length": {"bar": "missed, with an error in a change of 2.7% among films, against a bar of 2% and 22% for predicting no change", "least_change_taken_as_resolved": "4%"}, "mean coordination number": {"bar": "missed, with an error in a change of 13% (15% among films), against a bar of 10% and 69% for predicting no change", "least_change_taken_as_resolved": "17%"}}}, "atoms_in_the_cell": {"O": 62, "Sn": 13, "W": 5, "Zn": 21}, "density_g_per_cm3": 6.453, "youngs_modulus_gpa": 112.626, "mean_coordination": 5.154, "mean_bond_length_angstrom": 2.017, "formation_energy_ev_per_atom": -1.791, "bulk_modulus_gpa": 104.794, "shear_modulus_gpa": 42.633, "failures": [], "structure_from_the_learned_potential": {"cubic_cell_side_angstrom": 10.831, "positions_angstrom": {"O": [[6.967, 10.257, 0.797], [10.327, 6.024, 4.491], [7.487, 6.255, 0.431], [7.739, 6.468, 3.215], [4.643, 6.606, 0.539], [6.12, 3.979, 1.408], [2.828, 1.629, 1.928], [8.283, 3.742, 3.688], [1.876, 0.355, 10.481], [8.332, 10.04, 3.267], [3.954, 3.954, 6.047], [0.836, 4.697, 8.524], [4.897, 0.789, 9.207], [6.278, 8.516, 5.169], [2.492, 8.661, 5.733], [7.363, 10.726, 8.742], [10.713, 1.484, 8.026], [0.615, 3.106, 0.064], [1.625, 8.595, 0.931], [1.36, 3.389, 6.078], [7.238, 8.006, 9.133], [3.511, 9.779, 2.562], [9.609, 1.354, 5.19], [2.316, 5.998, 6.562], [7.079, 2.343, 10.099], [2.825, 1.15, 5.256], [0.508, 9.023, 3.571], [9.092, 4.384, 9.427], [6.839, 1.696, 4.718], [9.588, 0.711, 0.133], [10.565, 6.2, 1.62], [4.93, 8.987, 7.685], [8.526, 1.506, 2.161], [3.903, 3.094, 10.736], [2.509, 2.548, 8.133], [9.395, 8.973, 0.956], [6.8, 4.448, 5.835], [0.495, 10.443, 6.113], [9.095, 4.056, 1.122], [0.167, 7.618, 6.629], [9.642, 4.149, 6.409], [0.244, 0.605, 2.357], [2.354, 10.619, 7.743], [8.027, 2.099, 7.465], [8.012, 10.007, 6.403], [5.042, 0.032, 4.956], [5.37, 6.518, 6.707], [4.661, 3.108, 3.653], [3.698, 4.875, 8.541], [2.065, 5.83, 3.893], [10.384, 6.908, 9.772], [5.146, 6.203, 3.703], [2.354, 8.275, 8.547], [4.236, 9.42, 10.798], [7.998, 6.985, 6.43], [5.523, 2.374, 7.263], [5.511, 1.463, 1.851], [0.21, 3.79, 2.861], [3.377, 4.438, 2.037], [10.75, 9.509, 8.581], [6.224, 4.978, 9.171], [1.822, 5.759, 0.078]], "Sn": [[5.46, 4.575, 7.364], [6.674, 6.445, 4.956], [6.974, 10.402, 4.731], [9.31, 5.259, 2.901], [10.295, 2.383, 1.589], [3.758, 9.958, 8.977], [1.895, 10.551, 1.597], [10.726, 5.046, 10.459], [4.706, 2.033, 5.344], [7.46, 4.3, 10.652], [1.533, 1.408, 6.76], [8.295, 2.951, 5.516], [6.881, 8.481, 7.248]], "W": [[6.553, 1.421, 8.667], [1.043, 9.036, 7.258], [2.236, 4.453, 7.432], [8.559, 10.552, 1.41], [4.167, 2.806, 1.723]], "Zn": [[6.97, 2.639, 2.733], [0.723, 4.466, 4.651], [3.536, 8.032, 1.197], [10.399, 10.664, 4.177], [3.643, 5.102, 10.556], [6.083, 5.949, 2.0], [3.775, 7.568, 6.688], [2.244, 2.263, 10.028], [1.588, 5.305, 2.075], [8.709, 7.582, 10.325], [0.079, 0.313, 9.637], [1.151, 7.431, 4.576], [1.316, 7.589, 10.088], [5.035, 10.59, 1.225], [3.323, 10.031, 4.615], [3.794, 4.948, 4.174], [9.31, 0.486, 6.96], [10.803, 8.069, 2.018], [9.653, 6.089, 6.351], [9.757, 3.213, 8.098], [5.992, 6.899, 10.019]]}}, "structure_relaxed_by_dft": {"cubic_cell_side_angstrom": 10.75, "positions_angstrom": {"O": [[6.896, 10.073, 0.859], [10.196, 6.162, 4.417], [7.456, 6.196, 0.474], [7.605, 6.488, 3.228], [4.614, 6.488, 0.583], [6.063, 3.916, 1.4], [2.691, 1.561, 2.061], [8.284, 3.728, 3.609], [1.946, 0.257, 10.442], [8.421, 10.054, 3.271], [3.927, 3.921, 6.008], [0.802, 4.555, 8.471], [4.825, 0.818, 9.201], [6.208, 8.516, 5.15], [2.47, 8.598, 5.672], [7.167, 10.557, 8.497], [10.654, 1.48, 7.958], [0.554, 2.985, 0.058], [1.655, 8.465, 0.904], [1.384, 3.367, 5.983], [7.221, 7.969, 9.113], [3.551, 9.637, 2.541], [9.692, 1.495, 5.153], [2.274, 5.963, 6.553], [7.062, 2.272, 10.024], [2.795, 1.131, 5.144], [0.747, 9.165, 3.4], [8.993, 4.331, 9.338], [6.85, 1.698, 4.66], [9.3, 0.448, 10.554], [10.496, 6.176, 1.592], [4.887, 8.964, 7.643], [8.43, 1.544, 1.954], [3.821, 2.996, 10.712], [2.516, 2.475, 8.031], [9.332, 8.816, 1.022], [6.767, 4.436, 5.797], [0.458, 10.346, 6.025], [9.064, 4.092, 1.107], [0.15, 7.555, 6.568], [9.627, 4.207, 6.309], [0.052, 0.552, 2.115], [2.324, 10.541, 7.653], [7.97, 2.108, 7.399], [8.091, 9.934, 6.253], [5.048, 0.047, 4.986], [5.26, 6.447, 6.663], [4.688, 3.09, 3.638], [3.664, 4.793, 8.503], [2.019, 5.825, 3.886], [10.328, 6.815, 9.637], [5.047, 6.211, 3.705], [2.346, 8.204, 8.469], [4.305, 9.2, 10.674], [7.871, 6.996, 6.467], [5.465, 2.341, 7.218], [5.404, 1.383, 1.888], [0.266, 3.82, 2.904], [3.326, 4.358, 2.098], [10.649, 9.425, 8.527], [6.149, 4.95, 9.14], [1.813, 5.634, 0.078]], "Sn": [[5.432, 4.554, 7.33], [6.559, 6.477, 4.976], [6.972, 10.334, 4.635], [9.18, 5.344, 2.86], [10.223, 2.47, 1.701], [3.69, 9.903, 8.961], [1.824, 10.367, 1.709], [10.629, 4.968, 10.375], [4.664, 2.017, 5.307], [7.387, 4.254, 10.583], [1.491, 1.392, 6.629], [8.263, 2.984, 5.46], [6.868, 8.589, 7.272]], "W": [[6.472, 1.409, 8.579], [1.02, 8.972, 7.203], [2.223, 4.389, 7.374], [8.542, 10.47, 1.28], [4.06, 2.7, 1.776]], "Zn": [[6.895, 2.603, 2.716], [0.595, 4.536, 4.709], [3.546, 7.921, 1.252], [10.261, 10.633, 4.107], [3.65, 5.001, 10.496], [5.996, 5.876, 2.026], [3.718, 7.537, 6.719], [2.215, 2.188, 9.919], [1.585, 5.286, 2.076], [8.69, 7.522, 10.288], [0.169, 0.325, 9.57], [1.211, 7.457, 4.526], [1.345, 7.466, 9.999], [5.004, 10.423, 1.202], [3.36, 9.936, 4.581], [3.732, 4.927, 4.178], [9.273, 0.523, 6.894], [0.027, 8.002, 2.024], [9.532, 6.145, 6.322], [9.735, 3.223, 8.006], [5.95, 6.924, 10.013]]}}, "run_times": ["melt and quench on the learned potential PET-MAD-S 1.6, 6 runs (99 to 101 atoms): 9,598 to 15,880 s each on 4 vCPUs (AMD EPYC).", "r²SCAN+rVV10 relaxation in VASP, 6 runs (99 to 101 atoms): 1,303 to 7,349 s each on 16 vCPUs (AMD EPYC, Intel Xeon).", "r²SCAN response to a field in VASP, 4 runs (99 to 101 atoms): 1,602 to 3,809 s each on 16 vCPUs (AMD EPYC, Intel Xeon).", "r²SCAN+rVV10 force constants in VASP, 4 runs (99 to 101 atoms): 1,512 to 2,079 s each on 16 vCPUs (AMD EPYC, Intel Xeon).", "r²SCAN+rVV10 elastic constants in VASP, 6 runs (99 to 101 atoms): 1,412 to 3,223 s each on 16 vCPUs (AMD EPYC, Intel Xeon).", "HSE06 levels in VASP, 4 runs (99 to 101 atoms): 216 to 318 s each on 16 vCPUs (AMD EPYC, Intel Xeon).", "r²SCAN optical spectrum in VASP, 4 runs (99 to 101 atoms): 1,172 to 2,630 s each on 16 vCPUs (AMD EPYC, Intel Xeon)."]}